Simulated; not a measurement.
{"formula": "RbV2SbO8", "space_group": "Pnma", "property": "relaxed structure and formation energy", "method": {"name": "r²SCAN", "program": "dft", "known_error": "On oxides and halides in our tests, it missed measured formation enthalpies by 0.07 eV per atom and volumes by 1% on average. Its competing phases and elements may have used any of our builds. Put on one zero, their energies agreed within 0.13 meV per atom in nine of ten, but about one magnetic run in fifty ended in another state."}, "notes": ["The values with spin–orbit coupling rest on a further run, with no atom moved. All the others leave it out.", "The hull is built from a list of measured and predicted phases of these elements, in the same method. Most of those were relaxed by a learned potential and then loosely by DFT, which in a few left the potential's cell as it was.", "In our tests the cohesive energies of 22 transition metals missed by 0.4 eV per atom on average, and a compound carries its elements' errors in proportion.", "A label such as V1 counts that element's sites, in the structure's order.", "The formation energy is relative to bcc Rb, bcc V, rhombohedral Sb and O₂ molecules.", "In a chromate or an alkali metal's vanadate, the gap in r²SCAN can be too wide, as four were by 15 to 23% in our tests."], "structure": {"cell": {"a": 14.912, "b": 5.563, "c": 8.754}, "sites": [["Rb", "4c", 0.1118, 0.25, 0.0511], ["V", "4c", 0.2164, 0.25, 0.4823], ["V", "4c", 0.4784, 0.25, 0.7952], ["Sb", "4c", 0.3752, 0.25, 0.1734], ["O", "4c", 0.1315, 0.25, 0.3718], ["O", "4c", 0.3156, 0.25, 0.3744], ["O", "4c", 0.3945, 0.25, 0.6801], ["O", "4c", 0.4448, 0.25, 0.9827], ["O", "8d", 0.0437, 0.5022, 0.7561], ["O", "8d", 0.2105, 0.508, 0.5978]], "relaxed_in": "r²SCAN", "before_relaxation": {"source": "a measured one from the Crystallography Open Database", "space_group": "Pnma", "cell": {"a": 14.722, "b": 5.568, "c": 8.67}, "sites": [["Rb", "4c", 0.1142, 0.25, 0.0474], ["V", "4c", 0.2168, 0.25, 0.4904], ["V", "4c", 0.4754, 0.25, 0.797], ["Sb", "4c", 0.3782, 0.25, 0.1817], ["O", "4c", 0.1337, 0.25, 0.3743], ["O", "4c", 0.3187, 0.25, 0.3834], ["O", "4c", 0.3862, 0.25, 0.6924], ["O", "4c", 0.4481, 0.25, 0.9887], ["O", "8d", 0.0396, 0.503, 0.7634], ["O", "8d", 0.2078, 0.5097, 0.6057]]}}, "values": {"formation_energy_eV_per_atom": -2.258, "energy_above_hull_meV_per_atom": 0, "cohesive_energy_eV_per_atom": 5.21, "band_gap_eV": 3.42, "gap_is_direct": false, "least_direct_gap_eV": 3.5, "density_g_per_cm3": 4.0, "volume_Å3_per_atom": 15.13, "magnetic_order": "none", "formation_energy_with_spin_orbit_eV_per_atom": -2.255, "band_gap_with_spin_orbit_eV": 3.42, "least_direct_gap_with_spin_orbit_eV": 3.5, "dimensions_of_bonding": 3, "is_polar": false, "nearest_neighbours_Å": {"V–O": 1.59, "Sb–O": 1.97, "Rb–O": 2.82}, "neighbours": {"Rb": "11 O at 2.82 to 3.36 Å [1 more O at 3.82 Å]", "V1 and V2": "4 O at 1.59 to 1.77 Å [VO₄ tetrahedron, uneven bonds, angles 105 to 114°]", "Sb": "6 O at 1.97 Å [SbO₆ octahedron, angles 86 to 93°]", "O1": "1 V at 1.59 Å and 1 Rb at 2.82 Å", "O2 and O5": "1 V at 1.75 to 1.77 Å, 1 Sb at 1.97 Å (V–O–Sb 143 to 149°) and 2 Rb at 3.11 to 3.36 Å", "O3": "1 V at 1.61 Å and 2 Rb at 3.00 Å", "O4": "1 V at 1.72 Å and 1 Sb at 1.97 Å (V–O–Sb 165°)", "O6": "1 V at 1.76 Å, 1 Sb at 1.97 Å (V–O–Sb 142°) and 1 Rb at 3.00 Å"}, "shortest_distances_of_other_pairs_Å": {"V–Sb": 3.52, "Rb–V": 3.63}, "lowest_mixture_of_other_formulas": [{"formula": "Rb3V5O14", "space_group": "P31m", "share_of_atoms": 0.55, "formation_energy_eV_per_atom": -2.55, "structure_is_from": "the Materials Project"}, {"formula": "VSbO5", "space_group": "C2/c", "share_of_atoms": 0.292, "formation_energy_eV_per_atom": -1.981, "structure_is_from": "Alexandria"}, {"formula": "RbSb5O13", "space_group": "Cmcm", "share_of_atoms": 0.158, "formation_energy_eV_per_atom": -1.56, "structure_is_by_analogy": true}], "energy_above_that_mixture_meV_per_atom": -31}, "measured": ["Measured at an unlisted temperature: a = 14.722 Å, b = 5.568 Å and c = 8.670 Å (Devi and Vidyasagar, Journal of the Chemical Society, Dalton Transactions, 1998; COD 7028139). The relaxed volume is 2.2% larger. In the measured cell, the relaxed fractional coordinates put every atom within 0.17 Å of its measured place."], "notes_on_the_results": {"notes": ["DFT reaches this structure both by itself and after a learned potential has taken the relaxation's first steps. No distortion of lower symmetry was looked for, except any that an order of spins or orbitals brings, so the crystal may be unstable against one.", "Through its 4 O, each V shares corners with 3 Sb. Through its 6 O, Sb shares corners with 6 V. That count leaves out Rb.", "Another structure of this formula, one built by analogy with a form of KV₂SbO₈, in space group C2/m, lies 2 meV per atom below the crystal, which counts as a tie, and its volume is about 11% larger.", "The relaxed crystal is itself among the listed phases, one from the Materials Project, and the Materials Project or the COD lists a sample in its space group.", "No moments survive from a start with parallel spins.", "The band gap is indirect, from the zone-boundary point k = (0, 0, 0.5) to a point near k = (0.02, 0.46, 0.01). The least direct gap lies at the zone-boundary point k = (0, 0.5, 0.5). Here k is in the reciprocal axes of the conventional cell."]}, "run_times": {"relaxation_and_ground_state": ["The learned potential PET-OMat, first guess at the structure, which DFT may not use (48 atoms): 19 s on 4 vCPUs (AMD EPYC).", "r²SCAN single point, 3 runs (48 atoms): from 15 s (60 k-points) to 17 s (12 k-points, spin-polarised) on 16 vCPUs (AMD EPYC), summing to 49 s.", "r²SCAN single point (48 atoms, 12 k-points): 29 s on 4 vCPUs (AMD EPYC).", "r²SCAN relaxation, 2 runs (48 atoms, 12 k-points): 16 s (7 steps) and 19 s (6 steps) on 16 vCPUs (AMD EPYC).", "r²SCAN single point with band energies, 4 runs (48 atoms, 12 k-points): from 14 s (bands at 15 k-points) to 30 s (bands at 38 k-points) on 16 vCPUs (AMD EPYC), summing to 90 s.", "r²SCAN+SOC single point with band energies, 2 runs (48 atoms, 12 k-points, bands at 10 k-points): 39 to 42 s each on 16 vCPUs (AMD EPYC).", "Together these used 71 vCPU-minutes."]}}